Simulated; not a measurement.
{"formula": "Cu2SiS3", "space_group": "Cmc2_1", "property": "surface energy and band edges", "of": {"face": "(1 0 0)", "termination": "CuS, with SiS at 1.76 Å beneath it as cut"}, "method": {"name": "r²SCAN on a slab, with HSE06 for the band edges that are marked so", "program": "dft", "known_error": "In our tests on ten faces, ionisation energies were on average 0.4 eV off in HSE06 and 0.8 in r²SCAN, and up to 1.1 and 1.7 too low (MgO), and seven faces' affinities 0.3 and 0.4 eV off on average, and up to 0.9 and 1.2; the surface energy is untested."}, "notes": ["The cut breaks 10.4 Cu–S (2.31 Å) bonds per nm², for the two new faces together.", "The slab is bare and stoichiometric. A learned potential (PET-OMat) chose its cut and starting positions, from which r²SCAN relaxed it, with its middle held. A reconstruction may have been missed.", "The remaining notes are on the crystal's structure and ground state.", "r²SCAN puts Cu's and Ag's filled d levels too high, so such a compound's gap is typically 0.6 to 1.1 eV too narrow, and can close."], "structure": {"cell": {"a": 10.91, "b": 6.352, "c": 6.043}, "sites": [["Cu", "8b", 0.1614, 0.1637, 0], ["Si", "4a", 0, 0.3309, 0.4711], ["S", "4a", 0, 0.3449, 0.8428], ["S", "8b", 0.1616, 0.1771, 0.3749]], "relaxed_in": "r²SCAN", "starting_structure": "a calculated one from the Materials Project", "slab": {"atoms": 36, "thickness_A": 16.4, "surface_cell": {"a": 6.04, "b": 6.35, "gamma": 90.0}}}, "values": {"surface_energy_J_per_m2": 0.26, "ionisation_energy_eV": 5.06, "electron_affinity_eV": 3.52, "ionisation_energy_hse06_eV": 5.71, "electron_affinity_hse06_eV": 3.31, "gap_at_face_eV": 1.54, "tensile_surface_stress_averaged_over_directions_N_per_m": -0.2, "outer_atoms_move_out_from_slab_middle_A": {"Cu": -0.57, "S": 0.07}}, "ground_state": {"method": "r²SCAN", "program": "dft", "energy_above_hull_meV_per_atom": 8, "magnetic_order": "none"}, "run_times": {"this_property": ["The learned potential PET-OMat, first guess at the structure, which DFT may not use (12 atoms): 8 s on 4 vCPUs (Intel Xeon).", "The learned potential PET-OMat, screening and relaxations of candidate slabs, 3 runs (at most 128 atoms): from 30 s (1 face) to 4.4 min (12 faces) on 16 vCPUs (Intel Xeon), summing to 5.7 min.", "r²SCAN relaxation in a fixed cell, 6 runs (cell with vacuum): from 24 s (24 atoms, 9 k-points, 3 steps) to 4.3 min (72 atoms, 6 k-points, 5 steps) on 16 vCPUs, summing to 10 min.", "r²SCAN single point, 10 runs: from 21 s (12 atoms, 64 k-points) to 5.0 min (48 atoms, 8 k-points, cell with vacuum) on 4 vCPUs, summing to 15 min.", "r²SCAN single point, 2 runs (cell with vacuum): 33 s (36 atoms, 16 k-points) and 2.1 min (72 atoms, 8 k-points) on 16 vCPUs (AMD EPYC).", "r²SCAN single point with band energies, 3 runs (cell with vacuum): from 44 s (36 atoms, 16 k-points, bands at 16 k-points) to 3.9 min (72 atoms, 8 k-points, bands at 14 k-points) on 16 vCPUs (AMD EPYC), summing to 5.5 min.", "r²SCAN single point with band energies, 2 runs (12 atoms, bands at 1 k-point): 15 s (36 k-points) and 24 s (60 k-points) on 4 vCPUs.", "HSE06 single point with band energies (12 atoms, 60 k-points, bands at 3 k-points): 1.7 min on 16 vCPUs (AMD EPYC).", "HSE06 single point, 3 runs (4 k-points, cell with vacuum): from 97 s (24 atoms) to 11 min (48 atoms) on 16 vCPUs (AMD EPYC), summing to 16 min.", "Together these used 12 vCPU-hours.", "These runs were for 3 cuts of its faces together."]}}